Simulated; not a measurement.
{"formula": "EuGa2Te4", "space_group": "Cccm", "property": "magnetic ground state among collinear orders", "method": {"name": "r²SCAN+rVV10", "program": "dft", "known_error": "On compounds whose moments are Eu's in our tests, it told rightly whether a magnet has a net moment or is an antiferromagnet in 40 of 65, gave a net moment to 25 of the 51 antiferromagnets, and gave moments to all 6 that have no magnetic order. Its competing phases and elements may have used one too. Put on one zero, their energies agreed within 0.13 meV per atom in nine of ten, but about one magnetic run in fifty ended in another state."}, "notes": ["The moments are spins alone, and a site's is that within a sphere whose radius is about 0.4 of its atom's shortest bond.", "The values with spin–orbit coupling rest on a further run, with no atom moved and the spins started along c. All the others leave it out.", "r²SCAN can make the volume of a compound of divalent Eu 5% too small."], "caution": "Some of these results are doubtful; see the notes after them.", "values": {"magnetic_order": "antiferromagnetic", "kind_of_order_is_decided_in_this_method": false, "net_moment_μB_per_formula_unit": 0.0, "site_moments_μB": {"Eu": [6.91, -6.91]}, "with_spin_orbit": {"sizes_of_spin_moments_μB": {"Eu": 6.87}}, "without_it_on_the_same_k_points": {"sizes_of_spin_moments_μB": {"Eu": 6.91}}, "list_of_orders": [{"order": "the ground state's order (spins opposed in all of the Eu–Eu pairs at 5.77 Å and all at 6.66 Å)", "energy_meV_per_magnetic_atom": -1.3}, {"order": "spins opposed in half of the Eu–Eu pairs at 5.77 Å and all at 6.66 Å", "energy_meV_per_magnetic_atom": -1.0}, {"order": "spins opposed in none of the Eu–Eu pairs at 5.77 Å and all at 6.66 Å", "energy_meV_per_magnetic_atom": -0.5}, {"order": "spins opposed in all of the Eu–Eu pairs at 5.77 Å and half at 6.66 Å", "energy_meV_per_magnetic_atom": -0.4}, {"order": "parallel spins", "energy_meV_per_magnetic_atom": 0}]}, "structure": {"cell": {"a": 6.726, "b": 11.493, "c": 11.546}, "sites": [["Eu", "4a", 0, 0, 0.25], ["Ga", "8l", 0.0014, 0.2591, 0], ["Te", "8k", 0.25, 0.25, 0.1768], ["Te", "8l", 0.2359, 0.9264, 0]], "relaxed_in": "r²SCAN+rVV10", "starting_structure": "a calculated one from the Materials Project"}, "ground_state": {"method": "r²SCAN+rVV10", "program": "dft", "energy_above_hull_meV_per_atom": 0}, "notes_on_the_results": {"notes": ["By their coarse meshes of k-points, the list's energies can be several meV off.", "Learned potentials relaxed some other structures of this formula and put them higher, and DFT didn't calculate them, so one may still be lower.", "The magnetic order is undecided, since the lowest states are too close to rank with confidence. One of them has a net moment of 7.0 μB per formula unit, and the values are for another. Spins are opposed in all of the Eu–Eu pairs at 5.77 Å and in all at 6.66 Å. The spins form alternating (011) layers, 4.1 Å apart. The pairs that Te bridges at over 140° are Eu–Te–Eu at 6.66 Å (152°), all opposed.", "This is the lowest state found from nine collinear starts. The list's distances and energies, per Eu, are from rougher runs with fewer k-points, on the structure relaxed from parallel spins. With the full k-points, and relaxed only where that promised a gain, this state lies 1.2 meV per Eu below parallel spins. Relaxing this order promised next to no gain, so its structure is the one to which the parallel start relaxed. The list leaves out further states, from −0.3 up.", "r²SCAN puts europium's filled 4f states too high, which often closes a gap. In that functional the crystal's electrons nearly fill whole bands, so the real one may well be a semiconductor.", "Spin–orbit coupling takes the ground state's density of states at the Fermi level from 0.23 to 0.00 per eV per atom.", "r²SCAN+rVV10 can choose the wrong magnetic order in a metal."]}}